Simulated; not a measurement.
{"formula": "BaPt3As", "space_group": "Cmcm", "property": "orbital make-up of the electronic states", "method": {"name": "r²SCAN, with Löwdin's projections of the states", "program": "our DFT code", "known_error": "In our tests on 61 crystals, our DFT code and VASP agreed within 0.05 eV on a centre and 1 point on a share nine times in ten, but another choice of orbitals often changes a share by 10 to 60% of itself, and typically moves a centre by 0.1 eV, or by 0.3 for an early metal's d and 0.7 for a metal's p."}, "notes": ["Our DFT code projects the states on free atoms' orbitals, made orthogonal by Löwdin's method, and our own script averages over energy, so counts and shares are approximate.", "A shell's centre is the mean energy of the middle 80% of its filled states, over all its element's atoms, and its marks are the means around their 10% and 90% points. Its count includes its share of the bonds, so a formally empty shell has one too.", "Energies are from the Fermi level, and states are counted down to −12 eV, or −17 for Ba 5p, As 4s and As 4p. A shell may have gaps between its marks, so its centre is a mean and needn't be a level. Weight in a distant band can pull a mark far out, and the centre too.", "Densities of states are of both spins, and are converged to about 5%, except beside narrow peaks and in dips. Those at the Fermi level are averaged over about 0.1 eV, so beside a steep edge they take in its tail.", "The rest of the states lies in shells that aren't named, such as most elements' outer s, or in no orbital, as between the atoms. Most metals' empty p shells aren't projected on, so their neighbours' counts and shares take in part of that weight.", "The empty d shell of Ba is projected on for the shares, and not for the counts.", "The d shell of Ba is wide enough to take in part of the neighbours' states, so its weight at the Fermi level can be too high.", "These states are calculated without spin–orbit coupling, which would split Ba 5p and Pt 5d."], "structure": {"cell": {"a": 6.388, "b": 10.764, "c": 5.929}, "sites": [["Ba", "4c", 0, 0.2411, 0.25], ["Pt", "4c", 0, 0.685, 0.25], ["Pt", "8e", 0.2839, 0, 0], ["As", "4c", 0, 0.9096, 0.25]], "relaxed_in": "r²SCAN", "starting_structure": "a calculated one from the Alexandria database"}, "values": {"filled_shells": {"Ba 5p": {"electrons_per_atom": 6.0, "centre_eV": -13.01, "lower_mark_eV": -13.6, "upper_mark_eV": -11.0}, "Pt 5d": {"electrons_per_atom": 9.1, "centre_eV": -3.17, "lower_mark_eV": -5.2, "upper_mark_eV": -1.4}, "As 4s": {"electrons_per_atom": 1.7, "centre_eV": -12.16, "lower_mark_eV": -13.8, "upper_mark_eV": -5.6}, "As 4p": {"electrons_per_atom": 3.6, "centre_eV": -4.85, "lower_mark_eV": -6.8, "upper_mark_eV": -1.2}}, "states_at_the_fermi_level_per_eV_per_atom": 0.49, "mean_states_per_eV_per_atom_in_ranges_from_the_fermi_level": {"−1.5 to 0 eV": 0.57, "−0.3 to 0 eV": 0.36, "0 to 0.3 eV": 0.6, "0 to 1.5 eV": 0.44}, "shares_at_the_fermi_level_percent": {"Pt 5d": 48, "As 4p": 22, "Ba 5d": 10, "As 4s": 4, "the rest": 16}, "states_at_the_fermi_level_per_eV_per_atom_of_its_element": {"Ba 5d": 0.24, "Pt 5d": 0.39, "As 4s": 0.096, "As 4p": 0.55}}, "ground_state": {"method": "r²SCAN", "program": "our DFT code", "energy_above_hull_meV_per_atom": 65, "magnetic_order": "none"}, "notes_on_the_results": {"notes": ["Within 1.5 eV of the Fermi level the density of states, per eV and atom and averaged over about 0.1 eV, is highest (1.12) at the lower end of that range. Within 1.5 eV of the Fermi level it is lowest (0.27) at −0.35 eV."]}, "run_times": {"this_property": ["Our DFT code, r²SCAN single point with density of states, 2 runs (10 atoms, 294 k-points, 1,584-point k-mesh for the density of states): 47 to 52 s each on 16 vCPUs (Intel Xeon).", "Of these, the runs added for the analysis of the shells (methods run: r²SCAN) used 14 vCPU-minutes.", "Of these, the runs added for the analysis of the Fermi level (methods run: r²SCAN) used 13 vCPU-minutes.", "A calculation may also rest on runs that weren't added for it."]}}